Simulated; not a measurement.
{"formula": "C12H8O4Pb", "space_group": "C2/c", "property": "spin–orbit splittings at the band edges", "method": {"name": "r²SCAN with spin–orbit coupling", "program": "dft", "known_error": "In our tests on 11 semiconductors with no atom heavier than tellurium, r²SCAN's split-off energies were typically 5% under the measured ones (in Carrier and Wei, arXiv:cond-mat/0403409), while its gaps are usually too narrow, and its spin splittings have had only one test against measurement (Sakano et al., arXiv:1205.3005)."}, "notes": ["The bands, and so the gap, were made self-consistent with spin–orbit coupling, with no atom moved.", "The crystal has an inversion, which with time reversal keeps every level twofold, so no band's spins are split.", "Coordinates of k are in the reciprocal axes of the conventional cell.", "The remaining notes are on the crystal's structure and ground state.", "The gap in r²SCAN+rVV10 is typically 20 to 30% too narrow, by our tests."], "structure": {"cell": {"a": 24.713, "b": 5.39, "c": 7.761, "beta": 96.48}, "sites": [["Pb", "4e", 0, 0.1592, 0.25], ["H", "8f", 0.0949, 0.4368, 0.5232], ["H", "8f", 0.1569, 0.1161, 0.5511], ["H", "8f", 0.1719, 0.2715, 0.8157], ["H", "8f", 0.2359, 0.1456, 0.1485], ["C", "8f", 0.0728, 0.2252, 0.8729], ["C", "8f", 0.11, 0.4265, 0.9375], ["C", "8f", 0.1612, 0.4261, 0.8947], ["C", "8f", 0.1975, 0.1758, 0.529], ["C", "8f", 0.205, 0.4026, 0.4465], ["C", "8f", 0.2419, 0.0284, 0.5831], ["O", "8f", 0.0263, 0.2088, 0.9299], ["O", "8f", 0.0863, 0.0722, 0.7619]], "relaxed_in": "r²SCAN+rVV10", "starting_structure": "a measured one from the Crystallography Open Database"}, "values": {"r²SCAN_gap_without_the_coupling_eV": 2.13, "r²SCAN_gap_with_the_coupling_eV": 2.12, "valence_top_at": "Γ", "conduction_bottom_at": "zone-boundary point k = (1, 0, 0)", "valence_spin_splitting_meV": 0, "valence_spin_splitting_coefficient_α_eV_Å": 0, "conduction_spin_splitting_meV": 0, "conduction_spin_splitting_coefficient_α_eV_Å": 0}, "ground_state": {"method": "r²SCAN+rVV10", "program": "dft", "energy_above_hull_meV_per_atom": 183, "magnetic_order": "none"}, "notes_on_the_results": {"notes": ["Without the coupling, neither edge is a threefold level that lies clear of the other bands, so no split-off energy is given."]}, "run_times": {"this_property": ["r²SCAN single point, 2 runs (50 atoms): 7 s (25 k-points) and 13 s (80 k-points) on 16 vCPUs (AMD EPYC).", "r²SCAN single point with band energies, 2 runs (50 atoms, 25 k-points): 10 s (bands at 19 k-points) and 14 s (bands at 55 k-points) on 16 vCPUs (AMD EPYC).", "r²SCAN+SOC single point with band energies (50 atoms, 25 k-points, with a search for the band edges over many further k-points): 26 s on 16 vCPUs (AMD EPYC).", "Together these used 19 vCPU-minutes."]}}